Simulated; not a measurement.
{"formula": "LaP", "space_group": "Fm-3m", "property": "the gap and the moments in a hybrid functional", "method": {"name": "a hybrid functional, starting from the crystal as relaxed in r²SCAN", "program": "dft", "settings": {"hybrid": "r2SCAN0"}, "run_in": "r²SCAN0", "as_run": ["The DFT code calculated the crystal as relaxed in r²SCAN, with no atom moved, in r²SCAN0, which has 25% exact exchange at every range, with the rest of exchange and correlation from r²SCAN."], "in_general": "Bands and any moments are made self-consistent in the hybrid from the ground state's magnetic order, with atoms held and without spin–orbit coupling. The less a crystal screens, the more exact exchange it needs. In our tests against 125 nonmagnetic solids' measured gaps, HSE06 was mostly nearer where PBE0 gave under 5 eV, which averaged 0.5 too wide. PBE0 was nearer above. Beyond 6.5 eV both fell short. The DFT code gives the levels and the moments, and our own scripts find the band edges among them."}, "notes": ["The DFT code calculated the crystal as relaxed in r²SCAN, with no atom moved, in r²SCAN0, which has 25% exact exchange at every range, with the rest of exchange and correlation from r²SCAN."], "structure": {"cell": {"a": 6.071}, "sites": [["La", "4a", 0, 0, 0], ["P", "4b", 0.5, 0.5, 0.5]], "relaxed_in": "r²SCAN", "starting_structure": "a measured one from the Crystallography Open Database"}, "values": {"band_gap_by_r²SCAN0_in_eV": 0.9}, "notes_on_the_results": {"notes": ["Band gap (r²SCAN0): 0.90 eV, indirect, from Γ to X. The least direct gap is 1.29 eV, at X. r²SCAN's own gap is 0.10 eV, and its least direct gap is 0.35 eV."]}, "run_times": {"this_calculation": ["r²SCAN0 single point (2 atoms, 7×7×7 k-mesh): 5 s on 16 vCPUs (AMD EPYC).", "r²SCAN0 single point with band energies, 2 runs (2 atoms, 7×7×7 k-mesh): 8 s (bands at 1 k-point) and 15 s (bands at 3 k-points) on 16 vCPUs.", "Together these used 7.5 vCPU-minutes."]}}